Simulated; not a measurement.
{"formula": "Ca4Pd5P5", "space_group": "Cmcm", "property": "electric field gradients and quadrupole couplings", "method": {"name": "r²SCAN", "program": "dft", "known_error": "In our tests on 74 crystals, 83 quadrupole couplings of various elements lay typically 10% from the measured ones, and within 25% four times in five, though small ones can be far off."}, "notes": ["The gradients are for atoms at rest. Vzz is the tensor's principal value of largest size. A coupling is the size of eQVzz/h, for the isotope's tabulated quadrupole moment Q (Stone, IAEA, INDC(NDS)-0833, 2021). A site's number counts its element's sites in the structure's order."], "caution": "Some of these results are doubtful; see the notes after them.", "structure": {"cell": {"a": 4.086, "b": 31.148, "c": 8.186}, "sites": [["Ca", "8f", 0, 0.1939, 0.0054], ["Ca", "8f", 0, 0.4204, 0.5015], ["Pd", "4a", 0, 0, 0], ["Pd", "4c", 0, 0.1194, 0.25], ["Pd", "4c", 0, 0.4999, 0.25], ["Pd", "4c", 0, 0.7346, 0.25], ["Pd", "4c", 0, 0.8789, 0.25], ["P", "4c", 0, 0.0447, 0.25], ["P", "4c", 0, 0.2709, 0.25], ["P", "4c", 0, 0.3422, 0.25], ["P", "4c", 0, 0.6577, 0.25], ["P", "4c", 0, 0.9542, 0.25]], "relaxed_in": "r²SCAN", "starting_structure": "a calculated one from the Materials Project"}, "values": {"sites": {"Ca1": {"Vzz_1e21_V_per_m2": -0.92, "asymmetry": 0.71, "Vzz_axis": "at 16° to its shortest bond (to Pd)", "isotope": "43Ca", "quadrupole_coupling_size_MHz": 0.905, "highest_NQR_line_MHz": 0.183}, "Ca2": {"Vzz_1e21_V_per_m2": -0.44, "asymmetry": 0.6, "Vzz_axis": "along its bonds to P and Pd", "isotope": "43Ca", "quadrupole_coupling_size_MHz": 0.439, "highest_NQR_line_MHz": 0.091}, "Pd1": {"Vzz_1e21_V_per_m2": null}, "Pd2": {"Vzz_1e21_V_per_m2": null}, "Pd3": {"Vzz_1e21_V_per_m2": null}, "Pd4": {"Vzz_1e21_V_per_m2": null}, "Pd5": {"Vzz_1e21_V_per_m2": null}, "P1": {"Vzz_1e21_V_per_m2": 2.5, "asymmetry": 0.3}, "P2": {"Vzz_1e21_V_per_m2": 5.95, "asymmetry": 0.03}, "P3": {"Vzz_1e21_V_per_m2": 6.68, "asymmetry": 0.09}, "P4": {"Vzz_1e21_V_per_m2": -3.1, "asymmetry": 0.26}, "P5": {"Vzz_1e21_V_per_m2": 1.39, "asymmetry": 0.32}}}, "ground_state": {"method": "r²SCAN", "program": "dft", "energy_above_hull_meV_per_atom": 1, "magnetic_order": "none"}, "notes_on_the_results": {"notes": ["In 10²¹ V/m², Vzz comes out as +5.91 (asymmetry 0.16) at Pd1, +13.6 (asymmetry 0.19) at Pd2, +5.83 (asymmetry 0.43) at Pd3, +12.5 (asymmetry 0.22) at Pd4 and +15.0 (asymmetry 0.22) at Pd5. That isn't given as a value, since it's what is left of large parts that cancel, on which our codes have disagreed.", "At P1, P2, P3, P4 and P5, a coarser mesh of k-points may change the gradient by up to a quarter, or by 0.04 × 10²¹ V/m² where it is small."]}, "run_times": {"this_property": ["r²SCAN single point with electric field gradients, 2 runs (28 atoms): 23 s (120 k-points) and 32 s (315 k-points) on 16 vCPUs (AMD EPYC)."]}}